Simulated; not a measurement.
{"formula": "Na2LiMgH5", "space_group": "Cmc2_1", "property": "spin–orbit splittings at the band edges", "method": {"name": "r²SCAN with spin–orbit coupling", "program": "dft", "known_error": "In our tests on 11 semiconductors with no atom heavier than tellurium, r²SCAN's split-off energies were typically 5% under the measured ones (in Carrier and Wei, arXiv:cond-mat/0403409), while its gaps are usually too narrow, and its spin splittings have had only one test against measurement (Sakano et al., arXiv:1205.3005)."}, "notes": ["The bands, and so the gap, were made self-consistent with spin–orbit coupling, with no atom moved.", "Coordinates of k are in the reciprocal axes of the conventional cell.", "The remaining notes are on the crystal's structure and ground state.", "The gap in r²SCAN is typically 20 to 30% too narrow, by our tests."], "values": {"r²SCAN_gap_without_the_coupling_eV": 3.28, "r²SCAN_gap_with_the_coupling_eV": 3.28, "valence_top_at": "near k = (0.43, 1, 0)", "conduction_bottom_at": "near k = (0.51, 0, 0)", "valence_spin_splitting_meV": 0, "conduction_spin_splitting_meV": 0}, "structure": {"cell": {"a": 3.239, "b": 12.491, "c": 10.392}, "sites": [["Na", "4a", 0, 0.1024, 0], ["Na", "4a", 0, 0.1527, 0.3815], ["Li", "4a", 0, 0.2275, 0.6497], ["Mg", "4a", 0, 0.458, 0.2181], ["H", "4a", 0, 0.0618, 0.6341], ["H", "4a", 0, 0.2774, 0.0182], ["H", "4a", 0, 0.3085, 0.2669], ["H", "4a", 0, 0.3879, 0.6695], ["H", "4a", 0, 0.499, 0.8918]], "relaxed_in": "r²SCAN", "starting_structure": "a calculated one from the Alexandria database"}, "ground_state": {"method": "r²SCAN", "program": "dft", "energy_above_hull_meV_per_atom": 58, "magnetic_order": "none"}, "notes_on_the_results": {"notes": ["Without the coupling, neither edge is a threefold level that lies clear of the other bands, so no split-off energy is given.", "Spins at the valence edge: the band's two branches lie within 1 meV of each other. The edge is a valley away from the k-points at which time reversal makes them meet, so it has no linear coefficient.", "Spins at the conduction edge: the band's two branches lie within 1 meV of each other. The edge is a valley away from the k-points at which time reversal makes them meet, so it has no linear coefficient."]}, "run_times": {"this_property": ["r²SCAN+SOC single point with band energies (18 atoms, 81 k-points, with a search for the band edges over many further k-points): 20 s on 16 vCPUs (Intel Xeon)."]}}